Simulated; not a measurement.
{"formula": "PbOsCl6", "space_group": "C2/c", "property": "relaxed structure and formation energy", "method": {"name": "r²SCAN+rVV10", "program": "dft"}, "notes": ["The values with spin–orbit coupling rest on a further run, with no atom moved and the spins started along c. All the others leave it out. In our tests on four compounds of Pb, formation energies lay 0.12 eV per atom below measured enthalpies on average without the coupling, and 0.03 below with it.", "The hull is built from a list of measured and predicted phases of these elements, in the same method. Most of those were relaxed by a learned potential and then loosely by DFT, which in a few left the potential's cell as it was.", "In our tests the cohesive energies of 22 transition metals missed by 0.4 eV per atom on average, and a compound carries its elements' errors in proportion.", "Without spin–orbit coupling, which lowers free atoms of Tl, Pb, Bi and Po, the cohesive energy is too high.", "A label such as Cl1 counts that element's sites, in the structure's order.", "The formation energy is relative to fcc Pb, hcp Os and Cl₂ molecules.", "Our list of phases has no other structure of this formula, so none was compared.", "Its gap is called direct or indirect in the zone of the magnetic cell, which is twice as large as the crystal's primitive cell and folds its bands.", "Without a U, the gap in r²SCAN+rVV10 of a compound with moments on an open d shell can be several times too narrow.", "The magnetic orders were compared without spin–orbit coupling, which is strong on Os, and can change which is lowest.", "r²SCAN+rVV10 can choose the wrong magnetic order, or give one to a crystal that really has none."], "caution": "Some of these results are doubtful; see the notes after them.", "structure": {"cell": {"a": 9.486, "b": 8.068, "c": 10.347, "beta": 85.94}, "sites": [["Pb", "4e", 0, 0.013, 0.25], ["Os", "4c", 0.25, 0.25, 0], ["Cl", "8f", 0.0303, 0.3286, 0.0854], ["Cl", "8f", 0.1782, 0.2825, 0.7885], ["Cl", "8f", 0.1788, 0.0285, 0.5004]], "relaxed_in": "r²SCAN+rVV10", "before_relaxation": {"source": "a calculated one from the Alexandria database", "space_group": "C2/c", "cell": {"a": 10.865, "b": 7.998, "c": 10.198, "beta": 90.39}, "sites": [["Pb", "4e", 0, 0.0121, 0.25], ["Os", "4c", 0.25, 0.25, 0], ["Cl", "8f", 0.0714, 0.3328, 0.1055], ["Cl", "8f", 0.1541, 0.2874, 0.7959], ["Cl", "8f", 0.1718, 0.026, 0.5021]]}}, "values": {"formation_energy_eV_per_atom": -0.977, "energy_above_hull_meV_per_atom": 0, "cohesive_energy_eV_per_atom": 3.42, "band_gap_eV": 0.58, "gap_is_direct": false, "least_direct_gap_eV": 0.6, "density_g_per_cm3": 5.13, "volume_Å3_per_atom": 24.69, "magnetic_order": "antiferromagnetic", "kind_of_order_is_decided_in_this_method": true, "net_moment_μB_per_formula_unit": 0.0, "formation_energy_with_spin_orbit_eV_per_atom": -0.945, "band_gap_with_spin_orbit_eV": 0.56, "dimensions_of_bonding": 3, "is_polar": false, "nearest_neighbours_Å": {"Os–Cl": 2.3, "Pb–Cl": 2.97}, "neighbours": {"Pb": "10 Cl at 2.97 to 3.47 Å", "Os": "6 Cl (2 at 2.30 and 4 at 2.35 Å) [OsCl₆ octahedron]", "Cl1": "1 Os at 2.30 Å and 1 Pb at 3.07 Å (Os–Cl–Pb 92°)", "Cl2": "1 Os at 2.35 Å and 2 Pb at 2.97 and 3.47 Å", "Cl3": "1 Os at 2.35 Å and 2 Pb at 3.01 and 3.20 Å"}, "shortest_distances_of_other_pairs_Å": {"Pb–Os": 3.89}, "lowest_mixture_of_other_formulas": [{"formula": "OsCl4", "space_group": "Cmmm", "share_of_atoms": 0.625, "formation_energy_eV_per_atom": -0.676, "structure_is_from": "the Materials Project"}, {"formula": "PbCl2", "space_group": "Pnma", "share_of_atoms": 0.375, "formation_energy_eV_per_atom": -1.464, "structure_is_from": "the Materials Project"}], "energy_above_that_mixture_meV_per_atom": -5}, "notes_on_the_results": {"notes": ["DFT reaches this structure both by itself and after a learned potential has taken the relaxation's first steps. No distortion of lower symmetry was looked for, except any that an order of spins or orbitals brings, so the crystal may be unstable against one.", "The crystal's relaxation moved far from the starting structure.", "Through its 10 Cl, Pb shares faces with 2 Os, edges with 2 Pb and 2 Os, and corners with 4 Pb. Through its 6 Cl, Os shares faces with 2 Pb, and edges with 2 Pb.", "Spin–orbit coupling changes the gap by at most a third, and on average narrows the direct gaps by under a third of the least one, so the bands are taken not to be inverted by it. Its band edges weren't searched for again with spin–orbit coupling, so its gap with that may be too wide."], "on_the_method": {"known_error": "On compounds with a large volume per atom in our tests, it missed measured formation enthalpies by 0.06 eV per atom and volumes by 1.7% on average. Its competing phases and elements may have used any of our builds. Put on one zero, their energies agreed within 0.13 meV per atom in nine of ten, but about one magnetic run in fifty ended in another state."}}, "run_times": {"relaxation_and_ground_state": ["The learned potential PET-MAD, first guess at the structure, which DFT may not use (16 atoms): 9 s on 4 vCPUs (AMD EPYC).", "r²SCAN+rVV10 single point, 20 runs (spin-polarised): from 4 s (16 atoms, 48 k-points, light settings) to 26 s (32 atoms, 16 k-points, light settings) on 16 vCPUs, summing to 3.5 min.", "r²SCAN+rVV10 single point (16 atoms, 30 k-points, light settings): 10 s on 4 vCPUs (Intel Xeon).", "r²SCAN+rVV10 relaxation, 6 runs (spin-polarised): from 11 s (16 atoms, 30 k-points, 2 steps) to 63 s (32 atoms, 48 k-points, 5 steps) on 16 vCPUs, summing to 2.7 min.", "r²SCAN+rVV10 single point with band energies, 3 runs (32 atoms, spin-polarised): from 17 s (3×3×3 k-mesh, bands at 12 k-points) to 94 s (48 k-points, bands at 77 k-points) on 16 vCPUs (Intel Xeon), summing to 2.4 min.", "r²SCAN+rVV10+SOC single point with band energies (32 atoms, 3×3×3 k-mesh, bands at 12 k-points): 38 s on 16 vCPUs (AMD EPYC).", "Together these used 2.5 vCPU-hours."]}}